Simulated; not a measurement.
{"formula": "TiAuIn", "space_group": "P6_3/mmc", "property": "relaxed structure and formation energy", "method": {"name": "r²SCAN", "program": "our DFT code", "known_error": "On alloys and other crystals with few anions or none in our tests, it missed measured formation enthalpies by 0.05 eV per atom and volumes by 1.5% on average. Its competing phases and elements may have used any of our builds. Put on one zero, their energies agreed within 0.13 meV per atom in nine of ten, but about one magnetic run in fifty ended in another state."}, "notes": ["A learned potential took the relaxation's first steps, and DFT finished it. No distortion of lower symmetry was looked for, except any that an order of spins or orbitals brings, so the crystal may be unstable against one.", "The values with spin–orbit coupling rest on a further run, with no atom moved. All the others leave it out. In our tests on six compounds, our DFT code and VASP differed by 0.01 eV per atom on average in the coupling's effect on the formation energy.", "The hull is built from a list of measured and predicted phases of these elements, in the same method. Most of those were relaxed by a learned potential and then loosely by DFT, which in a few left the potential's cell as it was.", "In our tests the cohesive energies of 22 transition metals missed by 0.4 eV per atom on average, and a compound carries its elements' errors in proportion.", "The states at the Fermi level are averaged over about 0.1 eV.", "The formation energy is relative to ω-Ti (lower in r²SCAN than its usual form), fcc Au and tetragonal In."], "values": {"formation_energy_eV_per_atom": -0.304, "energy_above_hull_meV_per_atom": 83, "cohesive_energy_eV_per_atom": 3.81, "band_gap_eV": 0.0, "states_at_fermi_level_per_eV_per_atom": 0.43, "unenhanced_sommerfeld_coefficient_mJ_per_K2_per_mol_of_atoms": 1.02, "density_g_per_cm3": 10.76, "volume_Å3_per_atom": 18.49, "magnetic_order": "none", "list_of_orders": [{"order": "no moments", "energy_meV_per_magnetic_atom": 0}, {"order": "spins opposed in all of the Ti–Ti pairs at 4.01 Å (0.3 μB on Ti)", "energy_meV_per_magnetic_atom": 0.2}], "formation_energy_with_spin_orbit_eV_per_atom": -0.33, "band_gap_with_spin_orbit_eV": 0.0, "states_at_fermi_level_with_spin_orbit_per_eV_per_atom": 0.42, "dimensions_of_bonding": 3, "is_polar": false, "nearest_neighbours_Å": {"Ti–Au": 2.67, "In–In": 2.99}, "neighbours": {"Ti": "5 Au (3 at 2.67 and 2 at 2.99 Å) and 6 In at 3.06 Å", "Au": "5 Ti (3 at 2.67 and 2 at 2.99 Å) and 6 In at 3.06 Å", "In": "2 In at 2.99 Å, 6 Ti at 3.06 Å and 6 Au at 3.06 Å"}, "lowest_mixture_of_other_formulas": [{"formula": "Ti2AuIn", "space_group": "I4/mmm", "share_of_atoms": 0.444, "formation_energy_eV_per_atom": -0.399, "structure_is_from": "our own calculations"}, {"formula": "AuIn2", "space_group": "Fm-3m", "share_of_atoms": 0.333, "formation_energy_eV_per_atom": -0.312, "structure_is_from": "the Materials Project"}, {"formula": "TiAu", "space_group": "Pmma", "share_of_atoms": 0.222, "formation_energy_eV_per_atom": -0.478, "structure_is_from": "the Materials Project"}], "energy_above_that_mixture_meV_per_atom": 83}, "structure": {"cell": {"a": 4.633, "c": 5.971}, "sites": [["Ti", "2c", "1/3", "2/3", 0.25], ["Au", "2d", "1/3", "2/3", 0.75], ["In", "2a", 0, 0, 0]], "relaxed_in": "r²SCAN", "before_relaxation": {"source": "a calculated one from the Alexandria database", "space_group": "P6_3/mmc", "cell": {"a": 4.665, "c": 6.028}, "sites": [["Ti", "2c", "1/3", "2/3", 0.25], ["Au", "2d", "1/3", "2/3", 0.75], ["In", "2a", 0, 0, 0]]}}, "notes_on_the_results": {"notes": ["Another structure of this formula, one built by analogy with a form of ZrAuIn, in space group F-43m, lies 79 meV per atom below the crystal. That structure has a formation energy of −0.384 eV per atom and 20.7 Å³ per atom, and is listed with 3 atoms in its primitive cell. On its own mesh of k-points, that structure's gap is 0.6 eV in r²SCAN (a full calculation, which looks between those k-points, may find it up to 1 eV narrower, or closed).", "This is the lowest state found from eight collinear starts. The list's distances and energies, per Ti, are from rougher runs with fewer k-points, on the structure relaxed from parallel spins."]}, "run_times": {"relaxation_and_ground_state": ["The learned potential PET-MAD, first guess at the structure, which DFT may not use (6 atoms): 17 s on 4 vCPUs (Intel Xeon).", "Our DFT code, r²SCAN single point, 11 runs (6 atoms): from 6 s (700 k-points, light settings) to 62 s (1,089 k-points, spin-polarised) on 4 vCPUs (Intel Xeon), summing to 3.1 min.", "Our DFT code, r²SCAN single point, 4 runs (12 atoms, spin-polarised, light settings): from 12 s (324 k-points) to 30 s (432 k-points) on 16 vCPUs (Intel Xeon), summing to 86 s.", "Our DFT code, r²SCAN relaxation (6 atoms, 448 k-points, 6 steps): 16 s on 4 vCPUs (Intel Xeon).", "Our DFT code, r²SCAN single point with band energies (6 atoms, 567 k-points, bands at 162 k-points): 14 s on 4 vCPUs (Intel Xeon).", "Our DFT code, r²SCAN single point with density of states (6 atoms, 245 k-points, 1,960-point k-mesh for the density of states): 13 s on 4 vCPUs (Intel Xeon).", "Our DFT code, r²SCAN+SOC single point with density of states (6 atoms, 245 k-points, 1,960-point k-mesh for the density of states): 20 s on 16 vCPUs (Intel Xeon).", "Together these used 45 vCPU-minutes."]}}